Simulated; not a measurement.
{"material": "amorphous SiO₂/largely crystalline HfO₂ with an oxide layer of Tb, at 10.9×10¹⁴ cations/cm²", "family": "thinner and thicker dipole layers between amorphous silica and largely crystalline hafnia", "design": {"dopant": "Tb", "codopant": null, "share": 50, "cations": 12}, "added_cations_1e14_per_cm2": {"Tb": 10.88}, "method": "Learned potentials made this structure. NEP89 quenched the two films, and PET-MAD relaxed them, and then, with every mass set to 25 u, melted the middle of the stack at 5000 K, held it at 3200 K for 4.5 ps, cooled it to 1400 K in 9 ps and then to 100 K, and relaxed it. r²SCAN in our DFT code at 500 eV (PAW, Γ point, dipole correction) then relaxed it for up to 12 steps, towards 0.12 eV/Å. Atoms tagged 0 stayed where the potentials put them, and those tagged 2 moved as one body. The undoped stacks' and crystalline oxides' values were calculated beforehand in our DFT code, with the same PAW files. A threshold shift is the vacuum step of a blank, which is the same stack with a layer of HfO₂, less this stack's. The learned potential is poor for open 4f shells, so it melted Y in place of Tb, and only the DFT relaxation tells the two apart. There Tb is trivalent, with its 4f electrons held in the core, so their levels are left out of the gap. The blank's layer has as many cations as this one. What HSE06 adds to the blank is taken from a blank with eight. No cell was tested for whether bonds still join the silica to the hafnia.", "check_against_measurements": "At this dose the method failed its check. With La, Al and Y, mean shifts from the blank were 0.37 V off, where predicting no shift gives 0.29, though the three came out in the measured order. From the stack with no layer, which wasn't the check's zero, they were 0.20 V off. The measured values were interpolated or scaled from other doses, and the other elements and quantities are unchecked at this one. No measured shift was compared for Tb.", "limits": "There is no silicon channel, gate metal or fixed charge, and the layer was put at the interface by hand. The potentials have no explicit long-range electrostatics. PET-MAD's energies favour large dipoles more than r²SCAN's do, so it probably exaggerates differences between layers. The slab's free faces can set its gap. The melt's height is fixed by an assumed volume for each oxide, which the added thickness mostly repeats.", "note": "This is one small glass. Its step scatters from glass to glass by 0.6 to 1.2 V, depending on the layer, so only the mean of many is a prediction. A state's shares are as our DFT code divides it among the atoms, and another division would give other shares.", "caution": "Some of these results are doubtful; see the notes after them.", "zero_of_the_shifts": "The blank only adds HfO₂ to HfO₂, which should shift nothing, yet its vacuum step lies 0.41 ± 0.05 V from that of the stack with no layer, for an unknown cause. So the zero of these shifts is unsure by about that much, and those from the blank were mostly more negative than the measured ones.", "threshold_shift_of_all_cells_V": {"mean": -0.633, "standard_error": 0.089, "cells": 128, "mean_from_the_stack_with_no_layer": -0.223}, "r2SCAN": {"vacuum_step_hafnia_less_silica_eV": -0.859, "slab_gap_eV": 3.938, "highest_filled_state_shares": {"O": 0.95, "Si": 0.01, "Hf": 0.0, "Tb": 0.04}, "lowest_empty_state_shares": {"O": 0.41, "Si": 0.0, "Hf": 0.59, "Tb": 0.0}, "threshold_shift_V": -0.986, "largest_force_left_eV_per_angstrom": 0.429, "dopants": {"Tb": {"effective_coordination_number": 5.4, "oxygen_bond_angstrom": 2.291, "share_of_its_oxygens_on_Si": 0.21, "share_of_its_oxygens_on_Hf": 0.66}}, "Si_O_Si_bridges": 44, "oxygens_on_one_Si": 8, "O_O_bonds": 0}, "structure_from_the_learned_potentials": {"cell_angstrom": [10.5, 10.5, 31.0], "elements": "O O Si O O O O Si Si O O Si O O O Si O O Si Si Si O O Si O O O Si O O Si Si O O O O O Si Si O O O Si Si O O Si O O Si O O O O O O O O O Si O Si Si O O O O Si Si O O Si O Hf O Hf O Hf Hf O O Hf Hf O O O O Hf O O O O O O O Hf O Hf O Hf O Hf O O Hf O O Hf O O O Hf O Hf O O O O O Hf O O O Hf O O O O Hf Hf O Hf Hf Hf O O O Hf O O O O O Hf O Tb Tb Tb O Tb O O O O O O Tb O O O O O O Tb O Tb Tb Tb Tb O Tb Tb O O", "tags": "011101000101001110010010000011001100010010101110111010100001101011110111112211121121222211222112111112122111222222221111121112121221121222211222111111111111111111111111111111", "positions_angstrom": [[2.293, 9.936, 7.407], [7.863, 0.552, 10.253], [0.142, 7.444, 16.041], [2.997, 4.961, 11.194], [10.026, 10.475, 7.613], [9.282, 7.882, 11.819], [7.614, 9.796, 6.304], [3.198, 8.731, 6.813], [0.568, 2.601, 8.88], [3.697, 2.583, 10.499], [9.346, 1.275, 5.516], [3.944, 1.215, 11.414], [1.461, 1.271, 8.888], [9.196, 4.045, 5.647], [7.495, 4.262, 13.512], [6.283, 6.446, 9.996], [7.731, 0.283, 14.966], [6.15, 9.936, 8.459], [1.002, 10.329, 8.307], [6.778, 5.266, 12.497], [3.392, 6.002, 7.689], [3.493, 7.612, 7.966], [7.242, 6.74, 12.942], [0.441, 7.893, 6.013], [5.853, 1.203, 6.498], [0.282, 7.858, 7.654], [1.754, 5.787, 7.756], [6.083, 5.442, 6.955], [7.136, 7.744, 10.453], [5.159, 0.377, 10.717], [0.398, 6.431, 8.465], [9.341, 2.633, 6.436], [8.498, 1.925, 12.406], [6.882, 5.156, 10.867], [2.081, 8.043, 5.741], [0.166, 2.857, 7.338], [4.703, 9.292, 6.331], [3.064, 3.96, 9.913], [6.062, 10.117, 6.843], [10.09, 9.16, 5.432], [5.141, 5.154, 12.816], [6.029, 2.026, 8.958], [1.86, 6.392, 13.84], [9.2, 10.286, 6.207], [0.978, 9.449, 9.646], [1.521, 3.756, 9.469], [1.187, 10.016, 11.15], [9.614, 5.577, 7.869], [1.242, 8.58, 11.913], [4.017, 5.977, 11.895], [9.805, 2.36, 9.92], [6.267, 6.156, 8.398], [0.742, 6.677, 17.426], [4.55, 5.86, 6.488], [2.547, 0.348, 11.449], [10.116, 6.56, 5.501], [7.469, 5.895, 6.182], [5.995, 3.833, 6.959], [8.076, 2.392, 7.416], [6.349, 0.566, 9.639], [10.129, 8.918, 16.429], [9.087, 5.544, 6.292], [9.103, 1.344, 11.038], [3.85, 4.76, 8.659], [3.241, 6.856, 13.014], [0.697, 6.209, 12.694], [4.81, 6.717, 10.694], [0.262, 7.316, 11.574], [6.465, 2.39, 7.441], [10.356, 0.367, 11.545], [0.399, 6.647, 10.067], [7.675, 8.038, 11.993], [3.425, 4.349, 16.968], [8.181, 3.432, 21.442], [4.645, 0.514, 23.559], [8.137, 1.776, 25.138], [9.409, 1.84, 21.211], [1.232, 6.372, 21.504], [9.746, 5.686, 18.82], [6.383, 2.927, 25.567], [9.982, 4.269, 21.98], [4.729, 9.954, 17.852], [9.883, 4.361, 24.036], [10.426, 3.527, 14.696], [4.644, 5.764, 23.553], [9.89, 0.485, 25.512], [1.134, 0.519, 23.554], [4.639, 7.023, 25.135], [6.624, 1.775, 21.516], [4.397, 3.072, 20.437], [9.893, 8.177, 25.565], [8.14, 8.492, 23.752], [4.642, 8.49, 23.746], [6.412, 4.414, 21.934], [9.638, 6.667, 21.001], [4.638, 1.776, 25.138], [6.195, 6.955, 21.121], [4.762, 8.537, 21.068], [1.469, 2.836, 18.579], [4.467, 3.387, 18.364], [2.789, 9.371, 17.854], [1.135, 1.776, 25.137], [1.158, 5.43, 19.776], [1.134, 3.243, 23.745], [1.136, 7.027, 25.132], [6.461, 9.457, 21.979], [2.673, 4.558, 21.887], [8.048, 7.697, 21.581], [6.394, 0.486, 25.51], [4.637, 3.238, 23.743], [2.886, 5.734, 25.497], [9.89, 9.613, 24.038], [8.133, 5.769, 23.554], [2.886, 4.357, 24.033], [8.134, 3.242, 23.747], [1.129, 5.767, 23.552], [4.828, 10.464, 20.028], [1.669, 1.683, 15.77], [4.104, 1.433, 17.654], [8.023, 0.358, 21.072], [3.408, 6.918, 21.2], [2.887, 8.174, 25.563], [9.753, 9.575, 21.982], [4.481, 1.303, 21.412], [4.529, 5.407, 19.231], [6.388, 5.734, 25.511], [8.61, 4.153, 19.621], [6.387, 8.176, 25.568], [8.902, 4.559, 15.116], [6.393, 9.609, 24.041], [8.145, 0.518, 23.556], [1.131, 10.054, 21.227], [4.608, 5.167, 21.213], [6.386, 4.361, 24.037], [5.165, 2.94, 15.04], [9.885, 2.928, 25.565], [2.887, 0.484, 25.505], [8.139, 7.024, 25.139], [2.886, 2.925, 25.563], [3.148, 9.578, 21.933], [2.358, 1.353, 21.151], [1.139, 8.493, 23.741], [9.884, 5.735, 25.507], [2.89, 9.609, 24.038], [0.322, 10.434, 19.511], [8.191, 2.648, 17.893], [2.548, 7.34, 18.774], [8.752, 9.596, 18.1], [9.627, 4.41, 17.184], [1.122, 3.097, 20.748], [7.083, 9.225, 12.846], [9.75, 1.097, 17.172], [6.622, 9.046, 17.413], [6.269, 3.772, 17.858], [7.787, 0.862, 19.133], [2.346, 5.081, 14.652], [3.759, 1.356, 15.145], [5.796, 6.627, 16.012], [8.059, 2.793, 15.634], [8.406, 6.972, 18.334], [1.361, 8.139, 20.495], [4.428, 1.466, 12.939], [9.497, 6.485, 15.38], [6.244, 6.736, 18.109], [4.68, 8.121, 19.05], [6.793, 1.955, 13.833], [1.436, 0.765, 17.846], [9.729, 1.301, 15.079], [6.57, 8.94, 15.078], [1.387, 7.494, 14.944], [4.575, 4.987, 15.207], [1.333, 3.857, 16.479], [4.777, 10.022, 15.741], [8.102, 8.961, 20.122]]}, "structure_after_r2SCAN": {"cell_angstrom": [10.5, 10.5, 31.0], "elements": "O O Si O O O O Si Si O O Si O O O Si O O Si Si Si O O Si O O O Si O O Si Si O O O O O Si Si O O O Si Si O O Si O O Si O O O O O O O O O Si O Si Si O O O O Si Si O O Si O Hf O Hf O Hf Hf O O Hf Hf O O O O Hf O O O O O O O Hf O Hf O Hf O Hf O O Hf O O Hf O O O Hf O Hf O O O O O Hf O O O Hf O O O O Hf Hf O Hf Hf Hf O O O Hf O O O O O Hf O Tb Tb Tb O Tb O O O O O O Tb O O O O O O Tb O Tb Tb Tb Tb O Tb Tb O O", "tags": "011101000101001110010010000011001100010010101110111010100001101011110111112211121121222211222112111112122111222222221111121112121221121222211222111111111111111111111111111111", "positions_angstrom": [[2.293, 9.936, 7.407], [7.844, 0.577, 10.234], [0.257, 7.4, 15.768], [3.022, 4.973, 11.12], [10.026, 10.475, 7.613], [9.21, 7.788, 11.808], [7.614, 9.796, 6.304], [3.198, 8.731, 6.813], [0.568, 2.601, 8.88], [3.661, 2.547, 10.39], [9.346, 1.275, 5.516], [3.91, 1.183, 11.283], [1.461, 1.271, 8.888], [9.196, 4.045, 5.647], [7.544, 4.572, 13.396], [6.332, 6.605, 9.929], [7.874, -0.044, 15.055], [6.15, 9.936, 8.459], [1.002, 10.329, 8.307], [6.775, 5.525, 12.422], [3.392, 6.002, 7.689], [3.493, 7.612, 7.966], [6.912, 7.114, 12.835], [0.441, 7.893, 6.013], [5.853, 1.203, 6.498], [0.282, 7.858, 7.654], [1.754, 5.787, 7.756], [6.083, 5.442, 6.955], [7.133, 7.967, 10.3], [5.075, 0.289, 10.584], [0.398, 6.431, 8.465], [9.341, 2.633, 6.436], [8.554, 1.905, 12.399], [7.041, 5.412, 10.822], [2.081, 8.043, 5.741], [0.166, 2.857, 7.338], [4.703, 9.292, 6.331], [3.048, 3.951, 9.872], [6.062, 10.117, 6.843], [10.09, 9.16, 5.432], [5.157, 5.197, 12.627], [6.029, 2.026, 8.958], [1.987, 6.346, 13.647], [9.2, 10.286, 6.207], [0.968, 9.431, 9.626], [1.498, 3.77, 9.456], [1.16, 9.994, 11.127], [9.614, 5.577, 7.869], [1.149, 8.59, 11.923], [4.037, 6.038, 11.738], [9.797, 2.358, 9.902], [6.267, 6.156, 8.398], [0.775, 6.538, 17.097], [4.55, 5.86, 6.488], [2.508, 0.333, 11.417], [10.116, 6.56, 5.501], [7.469, 5.895, 6.182], [5.995, 3.833, 6.959], [8.076, 2.392, 7.416], [6.334, 0.56, 9.619], [10.419, 8.92, 16.183], [9.087, 5.544, 6.292], [9.1, 1.346, 11.001], [3.85, 4.76, 8.659], [3.254, 6.975, 12.776], [0.73, 6.155, 12.596], [4.834, 6.801, 10.563], [0.223, 7.292, 11.562], [6.465, 2.39, 7.441], [10.331, 0.351, 11.518], [0.374, 6.661, 10.05], [7.652, 8.265, 11.837], [3.454, 4.201, 16.61], [8.263, 3.298, 20.941], [4.736, 0.296, 23.042], [8.228, 1.558, 24.621], [9.48, 1.702, 20.676], [1.334, 6.125, 21.013], [9.8, 5.6, 18.434], [6.474, 2.709, 25.05], [10.08, 4.113, 21.463], [4.749, 9.754, 17.454], [9.974, 4.143, 23.518], [10.549, 3.511, 14.27], [4.736, 5.546, 23.036], [9.981, 0.267, 24.995], [1.225, 0.301, 23.037], [4.73, 6.805, 24.618], [6.71, 1.595, 21.05], [4.527, 2.892, 19.958], [9.984, 7.958, 25.048], [8.232, 8.274, 23.234], [4.733, 8.272, 23.229], [6.488, 4.231, 21.429], [9.728, 6.504, 20.45], [4.729, 1.558, 24.621], [6.328, 6.789, 20.518], [4.852, 8.333, 20.605], [1.623, 2.576, 18.1], [4.533, 3.207, 17.915], [2.854, 9.144, 17.399], [1.226, 1.558, 24.619], [1.26, 5.184, 19.298], [1.225, 3.025, 23.228], [1.228, 6.809, 24.614], [6.588, 9.255, 21.458], [2.757, 4.327, 21.391], [8.168, 7.623, 20.976], [6.485, 0.267, 24.992], [4.728, 3.02, 23.226], [2.978, 5.516, 24.98], [9.981, 9.395, 23.521], [8.224, 5.551, 23.037], [2.977, 4.139, 23.515], [8.226, 3.024, 23.23], [1.22, 5.549, 23.034], [4.926, 10.274, 19.57], [1.632, 1.522, 15.293], [4.163, 1.246, 17.23], [8.105, 0.23, 20.517], [3.481, 6.706, 20.758], [2.978, 7.956, 25.046], [9.817, 9.336, 21.466], [4.582, 1.128, 20.944], [4.485, 5.245, 18.79], [6.479, 5.516, 24.994], [8.608, 4.047, 19.135], [6.478, 7.957, 25.051], [9.053, 4.536, 14.794], [6.484, 9.391, 23.523], [8.236, 0.3, 23.039], [1.232, 9.815, 20.767], [4.669, 4.952, 20.751], [6.477, 4.142, 23.52], [5.303, 2.631, 14.878], [9.976, 2.71, 25.048], [2.978, 0.266, 24.988], [8.23, 6.806, 24.622], [2.977, 2.707, 25.046], [3.238, 9.35, 21.439], [2.505, 1.162, 20.736], [1.231, 8.275, 23.224], [9.975, 5.517, 24.99], [2.982, 9.391, 23.521], [0.43, 10.417, 19.152], [8.206, 2.584, 17.389], [2.669, 7.033, 18.335], [8.62, 9.619, 17.383], [9.721, 4.292, 16.769], [1.172, 2.813, 20.228], [7.209, 9.582, 12.598], [9.827, 1.103, 16.743], [6.562, 8.788, 17.009], [6.268, 3.854, 17.318], [7.754, 0.808, 18.61], [2.536, 5.006, 14.332], [3.746, 1.155, 14.829], [5.842, 6.474, 15.658], [8.18, 2.689, 15.147], [8.456, 6.817, 17.851], [1.437, 7.92, 20.014], [4.499, 1.443, 12.746], [9.582, 6.521, 15.045], [6.301, 6.498, 17.793], [4.719, 7.932, 18.633], [6.834, 1.462, 13.76], [1.423, 0.458, 17.341], [9.892, 1.276, 14.595], [6.511, 8.597, 14.758], [1.556, 7.441, 14.755], [4.779, 4.713, 14.944], [1.391, 3.667, 16.132], [4.829, 9.848, 15.302], [8.206, 8.884, 19.519]]}, "notes_on_the_results": {"known_limit": "Where our DFT code holds a lanthanide's 4f shell in the core, it uses pslibrary's PAW files with an added f projector. That projector was set by agreement with VASP, so a repeat in VASP isn't wholly independent. "}, "run_times": ["melt and quench of 2 cells with the learned potential PET-MAD, 64 runs (174 atoms): 2,714 to 5,619 s each on 4 vCPUs (AMD EPYC, Intel Xeon).", "r²SCAN relaxation in our DFT code, 128 runs (174 atoms): 144 to 793 s each on 16 vCPUs (AMD EPYC, Intel Xeon).", "HSE06 single point in our DFT code, 4 runs (174 atoms): 538 to 1,112 s each on 16 vCPUs (AMD EPYC, Intel Xeon)."]}